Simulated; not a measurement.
{"step": "Co(CH2CHCH2)(CO)3* → Co(CH2CHCH2)(CO)2* + CO*", "covered_by": "CH2CHCH2*, 9 in the cell, or 6.1 a nm²", "face": "CoSi₂(111)", "about": "Part of a network of reactions for the thermal atomic layer deposition of CoSi2 on itself. The slab was cut from the crystal at rev-vdW-DF2's lattice (a = 5.349 Å), and is 10.7 Å thick, with its lowest 50% of atoms held and Si outermost. In rev-vdW-DF2 it had the lowest surface energy of 18 endings of 9 low-index faces that aren't polar, each in its smallest cell, at chemical potentials midway between those of the film's equilibria with its two neighbouring solids. In rev-vdW-DF2's tests of this slab with Cl, CO and an adatom, a finer k-mesh than the energies' moved an energy of adsorption by up to 0.02 eV (1.6%), a wider cell (where the site was the same) by 0.01 eV (1.2%), and more held layers by 0.09 eV (7.5%), where the percentages are of those energies' mean size.", "method": "Plane-wave PAW DFT in our DFT code. rev-vdW-DF2 made the structures and vibrations, from starts that learned potentials proposed, and r²SCAN+rVV10, optB88-vdW and RPBE are single points on those structures. optB88-vdW is close kin to rev-vdW-DF2, so their agreement shows little. RPBE has no dispersion, so it binds large fragments too weakly, to the slab and to each other. A star marks what is adsorbed. Energies are electronic, with no zero-point energy unless they say so. PET-MAD ran with D3 dispersion. The slab is Co48Si96, with its lowest 72 atoms held, in a cell of 1.49 nm² by 32.5 Å, with a dipole correction. Its k-mesh is 2×2 shifted for structures and 3×3 shifted for energies, which are extrapolated from a Gaussian smearing of 0.2 eV. Each energy had a search for lower electronic states. rev-vdW-DF2's also tested for a magnet, and the other methods have spin only where it found one. In a bond or a structure the slab's atoms are marked (s) and the layer's (l), and z is from the slab's highest atom under the layer alone. Atoms count as bonded within 1.22 times the sum of their covalent radii plus 0.1 Å, and hollows of different stacking aren't told apart. Wavenumbers are with the slab held still, so by the reduced mass the stretch of a bond to one of its atoms is too low, by up to about half where that atom is much the lighter. The layer is held still too, so the stretch of a heavy atom's bond to one of its light atoms can be several times too low. The layer's copies are spectators, and whatever the equation names is added to them. Every structure has that same count, which stay whole on the slab but are arranged anew, and its energy is taken against the layer alone, as its own search arranged it, which needn't be the lowest way. What is added can squeeze the spectators into the rest of a small cell, which can cost more than on a wide face at this coverage. Only a metal atom that is added, bare or in a complex, may bond to spectators, and not if one of its ligands is their like. Any other bond to one counts as another species, and so as another step. Whether such a layer would form, or last at a process's temperature, isn't tested here. Each reactant and product is at its lowest found, in a cell of its own with the whole layer. But Co(CH2CHCH2)(CO)3* was sought by landing the free molecule, so a lower form may lie behind a barrier. A path may pass through such a form, and the values still count from the given one.", "the_layer_alone_in_rev-vdW-DF2": {"copies_by_their_bonds": {"C to 1 Si": 6, "C to 1 Co; C to 1 Si (×2)": 3}, "it_rebuilds_the_face": "It moves atoms of the slab by up to about 0.9 Å."}, "search": "The learned potential PET-MAD began 18 scans and 40 guesses with the bonds half made, tried tops in 112 further arrangements of the spectators, and refined the lowest. DFT tried 3 of its lowest paths, and a lower one may exist. Moves between sites, of the spectators too, are taken to be faster than the step.", "known_errors": ["Against 15 barriers of small molecules on Ru, Rh, Ir and NiAl, derived from measurements (three are those of functionals that match molecular beams, one of them RPBE), the mean absolute error was 0.41 eV (46% of the mean size) in rev-vdW-DF2, 0.50 (55%) in r²SCAN+rVV10, 0.35 (39%) in optB88-vdW and 0.16 (18%) in RPBE. On average rev-vdW-DF2 put the 7 from the gas 0.56 eV (77%) too low, the 5 splittings on the surface 0.29 eV (31%) too low and the 3 recombinations 0.28 eV (22%) too high. In rev-vdW-DF2, 29 differences between them of over 0.2 eV (0.87 on average) were 58% off, and 86% had the right sign. So rev-vdW-DF2 missed our pass mark (0.2 eV and 25%, with differences under 50% off and 85% right in sign). RPBE met it. Trends between faces are barely tested. No measured case had a halogen, a precursor or a large ligand, or was on Mo or a silicide.", "In all 26 whole reactions that were checked against tabulated enthalpies (of metal halides, carbonyls and RuO₄), all four methods put the way from the gaseous precursor to the film too far uphill, by a mean 1.6 to 1.9 eV a molecule (47% to 57% of the mean size). Their spread doesn't show this error, and how it's shared among the steps is unknown.", "That check is of clean faces. Among spectators only two values were checked, water's binding among O on Ru and CO's barrier to burning among O on Rh (with 0.44 of a layer, against the measured 0.5), and the mean absolute error was 0.18 eV (20% of the mean size) in rev-vdW-DF2, 0.33 (37%) in r²SCAN+rVV10, 0.18 (21%) in optB88-vdW and 0.27 (30%) in RPBE. These are too few for a pass.", "A lower arrangement may exist. A fragment that is no step's reactant has seldom had such a start.", "Of 161 random states and tops on covered faces, a search twice as long from another seed found one lower by over 0.1 eV for 29 (18%), by 1.12 eV at most, and only a higher one for 25. It found one for 1 of the 2 that had none.", "In 14 random cases with no spin in the narrower cells, VASP's r²SCAN+rVV10 gave the saddles' heights over their two ends within 0.008 eV of this program's on average (1.0% of their mean size), and 0.04 eV at worst."], "outcome": "The top is a saddle that was converged on DFT's forces, with a negative curvature along its mode. DFT relaxations from its two sides gave the structures before and after it. Those could stop at 0.05 eV/Å, so either may be a shelf and no true minimum.", "top_above_the_reactants_eV": {"covered": {"rev-vdW-DF2": 1.35, "r²SCAN+rVV10": 1.62, "optB88-vdW": 1.25, "RPBE": 0.74, "range": "0.88 eV, 71% of their mean size (0.37 eV without RPBE)"}, "clean": {"rev-vdW-DF2": 0.27, "r²SCAN+rVV10": 0.1, "optB88-vdW": 0.43, "RPBE": 0.84}}, "top_above_the_free_molecule_eV": {"covered": {"rev-vdW-DF2": 0.84, "r²SCAN+rVV10": 0.91, "optB88-vdW": 0.59, "RPBE": 1.3, "range": "0.71 eV, 78% of their mean size (0.32 eV without RPBE)", "signs": "agree"}, "clean": {"rev-vdW-DF2": -0.29, "r²SCAN+rVV10": -0.52, "optB88-vdW": -0.26, "RPBE": 1.13}}, "rates": {"about": "By transition-state theory, at kT/h over the highest in free energy of the top and the two sides, with no tunnelling, diffusion or count of equivalent paths. Where two fragments meet, a constant is per site, and is to be multiplied by both coverages. The adsorbate's atoms vibrate harmonically on a rigid slab, with imaginary modes and those under 50 cm⁻¹ raised to that, which understates the entropy of what is loosely bound. They leave out the layer's own vibrations and the entropy of its arrangements. The products apart have no energy here, so no rise to them is counted.", "°C": [200, 300, 400], "forward": {"rev-vdW-DF2_zero_point_change_to_the_top_eV": -0.08, "rev-vdW-DF2_prefactor_over_the_top_at_300_°C_per_s": "1.7e+14", "log10_rate_constant_per_s": {"rev-vdW-DF2": [0.6, 3.1, 4.8], "r²SCAN+rVV10": [-2.2, 0.7, 2.8], "optB88-vdW": [1.7, 4.0, 5.6], "RPBE": [7.2, 8.5, 9.4], "range": [9.4, 7.8, 6.6], "range_without_RPBE": [3.9, 3.3, 2.8]}}, "from_the_gas": {"about": "Of an ideal gas that is trapped at every collision, and then either leaves or takes this step, on 15 sites a nm². It assumes a free way to where the path begins, which may be a ready hole in the layer, so the real chance may be orders of magnitude lower.", "collisions_per_site_and_s_at_10_Pa": [6000.0, 5400.0, 5000.0], "log10_chance_per_collision_if_the_way_in_is_free": {"rev-vdW-DF2": [-12.0, -10.3, -9.0], "r²SCAN+rVV10": [-12.7, -10.8, -9.5], "optB88-vdW": [-9.3, -8.0, -7.1], "RPBE": [-16.8, -14.3, -12.4], "range": [7.5, 6.3, 5.3], "range_without_RPBE": [3.4, 2.8, 2.4]}}}, "in_rev-vdW-DF2": {"apart": {"Co(CH2CHCH2)(CO)3*": "it lies clear of the slab"}, "along_the_path": {"before": {"eV_against_the_top_on_the_structures_mesh": -1.17, "parting_Co1–C12_Å": 1.77, "bonded": "it lies clear of the slab"}, "top": {"eV_against_the_top_on_the_structures_mesh": 0.0, "parting_Co1–C12_Å": 3.12, "bonded": "it lies clear of the slab"}, "after": {"eV_against_the_top_on_the_structures_mesh": -0.02, "parting_Co1–C12_Å": 4.27, "bonded": "it lies clear of the slab"}}, "at_the_top": {"bonds_to_the_slab_Å": "none, and the nearest contact is 5.12 Å", "own_bonds_Å": {"Co1–C2": 2.05, "Co1–C5": 2.03, "C2–C5": 1.41, "Co1–C7": 2.05, "C5–C7": 1.41, "Co1–C10": 1.73, "C10–O11": 1.16, "C12–O13": 1.14, "Co1–C14": 1.74, "C14–O15": 1.16}, "bader_charge_e": -0.02, "bader_charges_e": {"Co1": 0.6, "C2": -0.15, "C5": -0.06, "C7": -0.15, "C10": 0.91, "O11": -1.13, "C12": 1.1, "O13": -1.15, "C14": 0.91, "O15": -1.12}, "work_function_eV": {"the_layer_alone": 4.09, "with_it": 3.77}, "wavenumbers_cm-1": "50i 20 27 32 34 42 44 54 61 70 95 103 112 117 137 368 376 403 421 455 464 483 521 569 612 701 765 887 902 911 991 1015 1216 1220 1382 1455 1498 1967 2018 2075 3009 3019 3040 3121 3124", "to_the_nearest_spectators_Å": ["H9–H(l) 2.21", "O11–H(l) 2.71", "O11–H(l) 3.01"], "structure_Å": "Co1 0.00 0.00 7.10; C2 -1.14 0.02 8.80; H3 -0.35 -0.27 9.52; H4 -1.75 0.87 9.10; C5 -1.63 -0.92 7.88; H6 -2.58 -0.72 7.37; C7 -0.77 -1.89 7.34; H8 0.06 -2.28 7.94; H9 -1.09 -2.52 6.51; C10 0.89 -0.45 5.68; O11 1.49 -0.76 4.74; C12 -2.20 1.80 5.82; O13 -2.53 2.71 6.42; C14 0.65 1.59 7.36; O15 1.11 2.63 7.56; H(l) -2.36 -1.73 4.89; H(l) 3.04 0.89 3.25; H(l) -0.18 -2.77 3.24"}}, "notes": ["In RPBE the reactant lies above the free molecule at this structure, so barriers and rates from that state mean little there."], "doubts": ["Some of these results are doubtful; see the notes after them."], "notes_on_the_results": {"doubts": ["Co(CH2CHCH2)(CO)3*, with the layer, moves an atom of the slab by about 0.91 Å, so it doesn't simply lie on the face as that was cut.", "The top, with the layer, moves an atom of the slab by about 0.89 Å, so it doesn't simply lie on the face as that was cut."]}, "run_times": ["a search for a fragment's layers with the learned potential PET-MAD (256 atoms): 11,998 s on 16 vCPUs (Intel Xeon).", "anneals by molecular dynamics, and relaxations with a learned potential, and not DFT (216 atoms): 170 s on one shared H100.", "relaxations with a learned potential, and not DFT (216 atoms): 2 s on one shared H100.", "rev-vdW-DF2 relaxation of a slab in our DFT code, 4 runs (216 atoms): 300 to 627 s each on 16 vCPUs (AMD EPYC, Intel Xeon).", "rev-vdW-DF2 single point on a slab in our DFT code, with a search for lower electronic states, 3 runs (216 to 231 atoms): 491 to 610 s each on 32 vCPUs (AMD EPYC, Intel Xeon).", "a search for a fragment's poses with the learned potential PET-MAD (159 atoms): 2,189 s on 16 vCPUs (AMD EPYC).", "a search for a step's saddles with the learned potential PET-MAD, 2 runs (159 to 231 atoms): 3,813 to 7,296 s each on 16 vCPUs (AMD EPYC, Intel Xeon).", "a search for a fragment's poses among spectators with the learned potential PET-MAD (231 atoms): 2,801 s on 16 vCPUs (Intel Xeon).", "rev-vdW-DF2 search for a saddle and its ends in our DFT code, with the learned potential PET-MAD choosing the steps (231 atoms): 1,501 s on 32 vCPUs (AMD EPYC).", "r²SCAN+rVV10 single point on a slab in our DFT code, with a search for lower electronic states, 2 runs (216 to 231 atoms): 202 to 253 s each on 32 vCPUs (AMD EPYC).", "optB88-vdW single point on a slab in our DFT code, with a search for lower electronic states, 2 runs (216 to 231 atoms): 86 to 105 s each on 32 vCPUs (AMD EPYC, Intel Xeon).", "RPBE single point on a slab in our DFT code, with a search for lower electronic states, 2 runs (216 to 231 atoms): 103 to 106 s each on 32 vCPUs (AMD EPYC).", "rev-vdW-DF2 single point on a slab in our DFT code, with a search for lower electronic states (216 atoms): 184 s on 16 vCPUs (Intel Xeon).", "rev-vdW-DF2 force constants of an adsorbate by finite differences in our DFT code, 3 runs (231 atoms): 2,163 to 3,590 s each on 16 vCPUs (Intel Xeon)."]}